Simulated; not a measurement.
{"series": "Binding of L, with a charge of −1, to give Zn(II) with 4 × L, at a net charge of −2", "what_changes": "the ligand L", "about": "These values are gathered from the members' own records, and the series may have further members that aren't given here. A pair of members is compared in the methods that have both. The methods disagree on it if two put it in opposite orders, each by more than any stated margin, and it's otherwise too close to tell if one is within that margin. Signs are counted likewise. A percentage is null where the mean size is within the margin. Agreement between methods doesn't show that they're right.", "quantities": [{"quantity": "log₁₀ K of binding, with 12 outer waters", "methods_and_checks": ["Single points in def2-TZVPD and SMD water, with any CCSD(T) in a local approximation (DLPNO) and near its basis limit, on B3LYP-D4's structures and vibrations of the lowest forms that a learned potential proposed, at 25 °C. Any CCSD(T) has ωB97M-V's outer waters. All methods share their arrangements, which scatter by about 6 kJ/mol a solute, so small differences between members may be chance. Against 553 binding constants that were measured, or follow from measured constants, ωB97M-V's values with 12 outer waters were 2.5 powers of ten off on average (50% of their mean size), with a mean error of +1.8. The other methods' average misses were: PBE0-D3(BJ) 3.3, r²SCAN-D4 2.9, CCSD(T) 2.5 (on 131). Between like-charged cases that differ only in the ion or the ligand, the 2741 changes were off by 67% of their measured mean size, and 92% of the 1754 of a power of ten or more had the right sign. Within one oxidation state, the 2708 changes were off by 67% of their measured mean size, and 92% of the 1736 of a power of ten or more had the right sign. The check of ωB97M-V, whose marks were 2 powers of ten, 50% and 85%, was missed."], "members": [{"member": "chloride, as Cl⁻", "note": "[ZnCl₃(H₂O)]⁻ + Cl⁻ ⇌ [ZnCl₄]²⁻ + H₂O.", "ωB97M-V": -1.6, "PBE0-D3(BJ)": -1.6, "r²SCAN-D4": -2.3, "CCSD(T)": -1.3}, {"member": "fluoride, as F⁻", "note": "[ZnF₃(H₂O)₂]⁻ + F⁻ ⇌ [ZnF₄]²⁻ + 2 H₂O.", "ωB97M-V": -3.7, "PBE0-D3(BJ)": -2.2, "r²SCAN-D4": -4.4, "CCSD(T)": -2.1}], "agreement": {"margin": 0.5, "all methods": {"on_each_member's_sign": {"agree": 2, "disagree": 0}, "on_each_pair's_order": {"agree": 1, "disagree": 0}}, "PBE0-D3(BJ) against ωB97M-V": {"on_each_member's_sign": {"agree": 2, "disagree": 0}, "on_each_pair's_order": {"agree": 1, "disagree": 0}, "mean_difference": 0.75, "mean_absolute_difference_as_percent_of_the_mean_size": 28.3, "mean_absolute_difference_in_changes_between_members_as_percent_of_their_mean_size": 71.4}, "r²SCAN-D4 against ωB97M-V": {"on_each_member's_sign": {"agree": 2, "disagree": 0}, "on_each_pair's_order": {"agree": 1, "disagree": 0}, "mean_difference": -0.7, "mean_absolute_difference_as_percent_of_the_mean_size": 26.4, "mean_absolute_difference_in_changes_between_members_as_percent_of_their_mean_size": 0.0}, "CCSD(T) against ωB97M-V": {"on_each_member's_sign": {"agree": 2, "disagree": 0}, "on_each_pair's_order": {"agree": 1, "disagree": 0}, "mean_difference": 0.95, "mean_absolute_difference_as_percent_of_the_mean_size": 35.8, "mean_absolute_difference_in_changes_between_members_as_percent_of_their_mean_size": 61.9}}}, {"quantity": "log₁₀ K of binding, with no outer waters", "methods_and_checks": ["Single points in def2-TZVPD and SMD water, with any CCSD(T) in a local approximation (DLPNO) and near its basis limit, on B3LYP-D4's structures and vibrations of the lowest forms that a learned potential proposed, at 25 °C. Each species' form was chosen by ωB97M-V, allowing for outer waters, and so needn't be its lowest without them, or in another method. Against 553 binding constants that were measured, or follow from measured constants, ωB97M-V's values with no outer waters were 9.3 powers of ten off on average (185% of their mean size), with a mean error of +9.3. The other methods' average misses were: PBE0-D3(BJ) 10.0, r²SCAN-D4 10.1, LC-ωPBE-D3(BJ) 10.4, CCSD(T) 9.1 (on 188). Between like-charged cases that differ only in the ion or the ligand, the 2741 changes were off by 121% of their measured mean size, and 93% of the 1754 of a power of ten or more had the right sign. Within one oxidation state, the 2708 changes were off by 120% of their measured mean size, and 93% of the 1736 of a power of ten or more had the right sign. The check of ωB97M-V, whose marks were 2 powers of ten, 50% and 85%, was missed."], "members": [{"member": "chloride, as Cl⁻", "note": "[ZnCl₃(H₂O)]⁻ + Cl⁻ ⇌ [ZnCl₄]²⁻ + H₂O.", "ωB97M-V": 5.1, "PBE0-D3(BJ)": 5.4, "r²SCAN-D4": 5.2, "LC-ωPBE-D3(BJ)": 5.4, "CCSD(T)": 5.4}, {"member": "fluoride, as F⁻", "note": "[ZnF₃(H₂O)₂]⁻ + F⁻ ⇌ [ZnF₄]²⁻ + 2 H₂O.", "ωB97M-V": 11.3, "PBE0-D3(BJ)": 11.9, "r²SCAN-D4": 11.6, "LC-ωPBE-D3(BJ)": 12.0, "CCSD(T)": 13.0}], "agreement": {"margin": 0.5, "all methods": {"on_each_member's_sign": {"agree": 2, "disagree": 0}, "on_each_pair's_order": {"agree": 1, "disagree": 0}}, "PBE0-D3(BJ) against ωB97M-V": {"on_each_member's_sign": {"agree": 2, "disagree": 0}, "on_each_pair's_order": {"agree": 1, "disagree": 0}, "mean_difference": 0.45, "mean_absolute_difference_as_percent_of_the_mean_size": 5.5, "mean_absolute_difference_in_changes_between_members_as_percent_of_their_mean_size": 4.8}, "r²SCAN-D4 against ωB97M-V": {"on_each_member's_sign": {"agree": 2, "disagree": 0}, "on_each_pair's_order": {"agree": 1, "disagree": 0}, "mean_difference": 0.2, "mean_absolute_difference_as_percent_of_the_mean_size": 2.4, "mean_absolute_difference_in_changes_between_members_as_percent_of_their_mean_size": 3.2}, "LC-ωPBE-D3(BJ) against ωB97M-V": {"on_each_member's_sign": {"agree": 2, "disagree": 0}, "on_each_pair's_order": {"agree": 1, "disagree": 0}, "mean_difference": 0.5, "mean_absolute_difference_as_percent_of_the_mean_size": 6.1, "mean_absolute_difference_in_changes_between_members_as_percent_of_their_mean_size": 6.5}, "CCSD(T) against ωB97M-V": {"on_each_member's_sign": {"agree": 2, "disagree": 0}, "on_each_pair's_order": {"agree": 1, "disagree": 0}, "mean_difference": 1.0, "mean_absolute_difference_as_percent_of_the_mean_size": 12.2, "mean_absolute_difference_in_changes_between_members_as_percent_of_their_mean_size": 22.6}}}, {"quantity": "the product's shortest bond from the centre to that ligand, in Å", "methods_and_checks": ["B3LYP-D4 in C-PCM water, with no outer waters. Each species' form was chosen by ωB97M-V, allowing for outer waters, and so needn't be its lowest without them, or in another method."], "members": [{"member": "chloride, as Cl⁻", "note": "In [ZnCl₄]²⁻.", "B3LYP-D4": 2.327}, {"member": "fluoride, as F⁻", "note": "In [ZnF₄]²⁻.", "B3LYP-D4": 1.938}]}]}